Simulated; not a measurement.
{"formula": "CsMnO4", "space_group": "Pnma", "property": "band gap under pressure", "method": {"name": "r²SCAN, from cells of slightly less and more volume with the shape and atoms relaxed, at 0 K", "program": "dft", "known_error": "In our tests of r²SCAN on nine mostly stiff crystals without moments, the gap's dE/d ln V was on average 1.0 eV from the measured one and its dE/dP 7 meV per GPa, though a soft crystal's error per GPa can be many times that."}, "notes": ["The remaining notes are on the crystal's structure and ground state.", "The gap in r²SCAN is typically 20 to 30% too narrow, by our tests."], "caution": "Some of these results are doubtful; see the notes after them.", "values": {"gap_slope_with_pressure_meV_per_GPa": -44.8, "gap_slope_with_log_volume_eV": 0.73, "least_direct_gap_slope_with_log_volume_eV": 0.69, "hydrostatic_bulk_modulus_GPa": 16.3}, "structure": {"cell": {"a": 10.042, "b": 5.742, "c": 7.973}, "sites": [["Cs", "4c", 0.1954, 0.25, 0.1483], ["Mn", "4c", 0.04, 0.25, 0.7103], ["O", "4c", 0.126, 0.25, 0.5424], ["O", "4c", 0.3846, 0.25, 0.8312], ["O", "8d", 0.0751, 0.0238, 0.8184]], "relaxed_in": "r²SCAN", "starting_structure": "a measured one from the Crystallography Open Database"}, "ground_state": {"method": "r²SCAN", "program": "dft", "energy_above_hull_meV_per_atom": 0, "band_gap_eV": 2.44, "magnetic_order": "none"}, "notes_on_the_results": {"notes": ["With 2% less and more volume (steps of 0.02 in ln V), and the shape and atoms relaxed, the pressure changes by +0.34 and −0.31 GPa, which is a bulk modulus of 16.3 GPa. Each 1% of volume changes a by 0.20%, b by 0.46% and c by 0.34%.", "The r²SCAN gap changes by −15 meV when squeezed and by +14 meV when stretched, so dE/d ln V is 0.73 eV and dE/dP is −44.8 meV per GPa.", "The least direct gap changes by −14 meV when squeezed and by +13 meV when stretched, so its dE/d ln V is 0.69 eV and its dE/dP is −42.5 meV per GPa.", "A slope of under 1 eV in the volume is within the method's error, so even its sign is unsure."]}, "run_times": {"this_property": ["r²SCAN relaxation in a fixed cell, 8 runs (24 atoms, 90 k-points): from 9 s (2 steps) to 31 s (6 steps) on 16 vCPUs (AMD EPYC), summing to 2.9 min.", "r²SCAN single point with band energies, 3 runs (24 atoms, 24 k-points, bands at 54 k-points): 12 to 16 s each on 16 vCPUs (AMD EPYC), summing to 41 s.", "Together these used 57 vCPU-minutes."]}}